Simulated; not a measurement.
{"formula": "C2H2Cl2Cu2N3", "space_group": "Pnna", "property": "effective masses", "method": {"name": "r²SCAN+rVV10 without spin–orbit coupling or phonons, as the bare bands' conductivity masses, averaged over each edge's carriers at 300 K", "program": "The DFT code and BoltzTraP2 26.3.1"}, "notes": ["A carrier's mass is the harmonic mean over directions.", "The distance to the next band is the least at one k-point, among the states within 0.1 eV of the edge.", "A density-of-states mass is that of one band with both spins which would hold as many carriers.", "Spin–orbit coupling splits a degenerate valence top, and can make the holes' density-of-states mass lighter.", "The moments are held in their order, which a real crystal may have lost at 300 K. Another order, even of nearly the same energy, can halve or double a heavy mass.", "Coordinates of k are in the reciprocal axes of the conventional cell.", "The remaining notes are on the crystal's structure and ground state.", "r²SCAN binds monovalent Cu in halides too weakly against divalent Cu and the metal, by 0.3 to 0.5 eV for each Cu atom in our tests against measurement. So it makes the real CuCl, CuBr and CuI unstable, and halides with less Cu too stable.", "Without a U, the gap in r²SCAN+rVV10 of a compound with moments on an open d shell can be several times too narrow.", "r²SCAN+rVV10 can choose the wrong magnetic order, or give one to a crystal that really has none."], "caution": "Some of these results are doubtful; see the notes after them.", "values": {"electron_mass_mₑ": 6.1, "electron_masses_by_direction_mₑ": {"along b": 3.1, "along a": 8.3, "along c": 20}, "electron_density_of_states_mass_mₑ": 4.0, "effective_density_of_conduction_states_at_300_K_per_cm3": 2e+20, "conduction_bottom_at": "Γ", "distance_to_the_next_conduction_band_of_its_spin_eV": 0.0, "distance_to_the_conduction_bottom_of_the_other_spin_eV": 3.08, "hole_mass_mₑ": 3.5, "hole_masses_by_direction_mₑ": {"along b": 1.6, "along c": 8.1, "along a": 10}, "hole_density_of_states_mass_mₑ": 3.5, "effective_density_of_valence_states_at_300_K_per_cm3": 1.6e+20, "valence_top_at": "zone-boundary point k = (0.5, 0, 0)", "distance_to_the_next_valence_band_of_its_spin_eV": 0.0, "distance_to_the_valence_top_of_the_other_spin_eV": 0.08}, "structure": {"cell": {"a": 6.747, "b": 6.928, "c": 12.105}, "sites": [["Cu", "4a", 0, 0, 0], ["Cu", "4c", 0.25, 0, 0.4668], ["C", "8e", 0.0932, 0.0089, 0.2399], ["N", "4c", 0.25, 0, 0.3087], ["N", "8e", 0.1494, 0.0055, 0.1354], ["H", "8e", 0.0591, 0.5174, 0.7663], ["Cl", "8e", 0.2111, 0.2491, 0.9217]], "relaxed_in": "r²SCAN+rVV10", "starting_structure": "a measured one from the Crystallography Open Database"}, "ground_state": {"method": "r²SCAN+rVV10", "program": "dft", "energy_above_hull_meV_per_atom": 143, "magnetic_order": "ferromagnetic", "kind_of_order_is_decided_in_this_method": false}, "notes_on_the_results": {"notes": ["Two bands of one spin meet at the valence top, to within 5 meV.", "The gap of these bands, 0.36 eV, is well under HSE06's, 1.64, but HSE06 can overstate the gaps of such compounds, so either may be the nearer.", "The remaining notes are on the crystal's structure and ground state.", "The magnetic order is undecided, since the lowest states are too close to rank with confidence."], "on_the_method": {"known_error": "We have no test on magnets or on bands as narrow as its electrons' and holes', whose masses depend strongly on the functional, and whose real carriers often hop as small polarons."}}, "run_times": {"this_property": ["r²SCAN+rVV10 single point with band energies, 8 runs (44 atoms, 64 k-points, spin-polarised): from 24 s (bands at 24 k-points) to 2.6 min (bands at 143 k-points) on 16 vCPUs, summing to 13 min.", "BoltzTraP2, band interpolation and Boltzmann transport (44 atoms, 20 bands, 313 irreducible k-points): 4 s on 4 vCPUs (AMD EPYC).", "Together these used 3.6 vCPU-hours."]}}